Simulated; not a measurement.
{"formula": "MnNiSb", "space_group": "F-43m", "property": "Mössbauer parameters", "of": {"nucleus": "121Sb"}, "method": {"name": "r²SCAN", "program": "dft", "known_error": "In our tests its isomer shifts missed 16 measured ones by 0.5 mm/s on average, and its quadrupole couplings missed 83 measured ones of various elements, three of them Sb's, by 10% in the median."}, "notes": ["The parameters are for atoms at rest.", "The hyperfine field rests on the calculated magnetic order, leaves out its orbital and dipolar parts, and isn't given as a value. At Sb in Pd₂MnSb it was 15% too large (Phys. Rev. C 13, OSTI 7362589).", "The isomer shift is against InSb, from the density at the nucleus by a straight line that is fitted to measured shifts. In our tests that line put InSb itself at +0.47 mm/s, and not at zero. How well it ranks similar crystals hasn't been tested.", "The values leave out spin–orbit coupling.", "The remaining notes are on the crystal's structure and ground state.", "r²SCAN can give a metal moments that are too large, or that the real one lacks, and can choose the wrong order.", "r²SCAN's large moments on Mn made several metals' volumes over 5% too large in our tests."], "caution": "The crystal's structure or ground state is in some doubt; see the notes after the results.", "values": {"sites": {"Sb": {"isomer_shift_mm_per_s": 1.97, "quadrupole_coupling_mm_per_s": 0, "contact_hyperfine_field_T": null}}}, "structure": {"cell": {"a": 5.89}, "sites": [["Mn", "4a", 0, 0, 0], ["Ni", "4c", 0.25, 0.25, 0.25], ["Sb", "4b", 0.5, 0.5, 0.5]], "relaxed_in": "r²SCAN", "starting_structure": "a measured one from the Crystallography Open Database"}, "ground_state": {"method": "r²SCAN", "program": "dft", "energy_above_hull_meV_per_atom": 0, "magnetic_order": "ferromagnetic"}, "notes_on_the_results": {"notes": ["At Sb the calculation gives a contact hyperfine field of +47.9 T, counted as positive along the crystal's net spin moment.", "By Löwdin's projections, Sb's valence shell holds 1.67 s and 3.93 p electrons. These counts move charge from anions to cations, so they compare only between sites with like neighbours, and to about 0.03 electron. In a few test crystals an s electron was worth about −19 mm/s of shift, and a p electron +1.", "The remaining notes are on the crystal's structure and ground state.", "Learned potentials relaxed some other structures of this formula and put them higher, and DFT didn't calculate them, so one may still be lower."]}, "run_times": {"this_property": ["r²SCAN single point with electric field gradients (3 atoms, 27×27×27 k-mesh, spin-polarised): 66 s on 16 vCPUs (Intel Xeon).", "r²SCAN single point with electric field gradients (3 atoms, 20×20×20 k-mesh, spin-polarised): 29 s on 4 vCPUs (AMD EPYC).", "r²SCAN single point (3 atoms, 16×16×16 k-mesh, spin-polarised): 23 s on 4 vCPUs (AMD EPYC).", "Together these used 21 vCPU-minutes."]}}